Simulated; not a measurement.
{"material": "amorphous Sn₅₆Si₂₃In₂₁ oxide", "nominal_atomic_percent": {"In": 7.25, "O": 65.46, "Si": 7.94, "Sn": 19.34}, "how_its_cells_were_made": "The learned potential PET-MAD-S 1.6 cooled 6 melts of about 100 atoms (starting temperature 3100 to 4100 K) at 69 to 89 K/ps, with its pressure corrected to DFT's, to 45% of their starting temperature, and then to 300 K in a few ps. VASP, in r²SCAN+rVV10 without spin, then relaxed each glass's atoms and volume at 0 K. Springs kept the hot anions from pairing. So fast a quench leaves more disorder than a real glass has, and the composition may really crystallise or unmix.", "cell": "Number 2 of 6. One cell's values scatter about the glass's.", "atoms_in_the_cell": {"In": 6, "O": 63, "Si": 8, "Sn": 19}, "structure": {"method": "A learned potential's quench, last relaxed in r²SCAN+rVV10 by our DFT code.", "cubic_cell_side_angstrom": 10.573, "positions_angstrom": {"In": [[8.64, 0.12, 5.21], [0.79, 5.19, 0.57], [0.92, 2.27, 2.04], [6.75, 9.94, 2.06], [2.32, 5.19, 6.85], [5.47, 5.33, 4.39]], "O": [[5.43, 0.04, 8.36], [4.45, 3.86, 3.46], [2.65, 7.29, 5.69], [6.68, 5.99, 2.56], [7.7, 0.78, 3.25], [9.15, 9.86, 10.06], [3.38, 0.52, 4.66], [9.64, 2.76, 8.93], [8.47, 2.27, 5.41], [10.01, 3.55, 2.68], [4.23, 4.49, 0.86], [1.07, 5.18, 5.12], [9.18, 9.35, 2.41], [3.0, 2.4, 2.08], [6.03, 10.09, 0.04], [9.21, 7.28, 9.4], [0.94, 8.39, 9.06], [1.41, 9.85, 6.98], [6.9, 8.36, 8.43], [7.39, 4.17, 8.65], [0.52, 5.59, 9.12], [0.69, 8.53, 1.19], [9.7, 6.21, 1.42], [2.04, 4.84, 2.42], [6.13, 2.26, 7.09], [8.61, 3.68, 0.47], [0.09, 10.46, 4.75], [5.02, 9.56, 3.22], [3.94, 6.55, 3.49], [0.15, 1.52, 7.01], [2.39, 8.55, 3.31], [9.84, 4.12, 6.64], [1.48, 3.48, 7.86], [7.3, 8.14, 1.2], [5.48, 1.33, 2.14], [4.05, 1.41, 9.98], [1.08, 2.43, 4.47], [8.5, 8.52, 5.21], [1.52, 0.33, 2.37], [3.83, 3.98, 8.85], [4.96, 7.18, 0.53], [5.93, 1.99, 4.7], [2.95, 6.62, 8.27], [7.18, 3.42, 2.98], [5.75, 7.31, 5.19], [4.23, 9.22, 6.36], [8.79, 10.34, 7.5], [6.74, 4.35, 5.84], [3.65, 9.98, 0.86], [2.41, 6.64, 0.35], [5.51, 5.98, 8.48], [3.54, 9.2, 9.2], [1.37, 3.23, 0.17], [3.15, 1.52, 7.1], [7.42, 1.68, 9.66], [1.32, 0.69, 9.58], [7.97, 6.55, 6.85], [8.91, 5.29, 4.25], [4.18, 4.67, 6.15], [0.13, 7.12, 7.01], [7.2, 5.86, 0.13], [6.59, 10.26, 5.89], [0.18, 7.42, 3.93]], "Si": [[6.96, 2.77, 5.72], [4.57, 10.45, 9.87], [6.55, 1.97, 3.16], [0.07, 7.02, 8.62], [3.52, 3.97, 2.2], [6.37, 6.78, 1.16], [8.19, 3.07, 9.62], [10.5, 3.04, 7.62]], "Sn": [[0.48, 9.33, 3.14], [4.86, 0.63, 6.46], [9.51, 6.79, 5.43], [8.37, 4.77, 2.12], [7.38, 10.35, 9.06], [2.52, 2.34, 9.23], [10.15, 3.71, 4.7], [3.63, 0.51, 2.61], [9.31, 8.2, 0.77], [1.96, 6.44, 3.8], [2.36, 8.61, 0.19], [4.0, 5.8, 9.95], [1.65, 0.95, 5.7], [5.43, 4.15, 7.6], [7.48, 6.32, 8.79], [6.9, 8.32, 6.42], [10.57, 10.4, 8.45], [4.12, 8.32, 4.48], [2.71, 8.41, 7.42]]}}, "density": {"method": "The volume that VASP's r²SCAN+rVV10 gave after the learned potential's quench.", "known_error": "It was 4% from the measured density (root mean square) in 45 oxide glasses and dense films.", "g_per_cm3": 5.87}, "thermal_conductivity": {"method": "Calculated by the harmonic theory of Allen and Feldman, in r²SCAN+rVV10 without spin, by our plane-wave PAW DFT code. That relaxed the cell's atoms again at its volume, to 0.003 eV/Å, and found its force constants by perturbation theory, at 500 eV and Γ. They were interpolated to 4×4×4 wavevectors, with the long-ranged forces of the Born charges. A mode's diffusivity sums its couplings to the others by the heat flux, and we gave that sum's delta function a Gaussian's standard deviation of 1.2 meV, which is four spacings of the lower half of the modes. The modes have Bose–Einstein statistics, and the structure is frozen at every temperature. Anharmonicity, the long free paths of sound waves, any electrons' heat and a film's interfaces are left out.", "known_error": "It usually reads low, and it failed its check on films. For about 55 bulk oxide glasses at room temperature, it gave a median 0.8 of the measured value, and 0.65 to 1.1 for eight in ten. About a quarter of those were measured as diffusivities, which we multiplied by our own heat capacities. For 19 oxide and nitride films the median was 0.8 too, but that range was 0.5 to 1.6, and it predicted the changes between one laboratory's films no better than assuming none. In–Zn and In–Ga–Zn oxides read 0.45 to 0.75, and no oxide of Hf or Zr could be checked. Other temperatures are nearly unchecked, and the cold values can be much lower still, as Si₃N₄'s was at 100 K.", "at_300_k_w_per_m_k": 0.749, "along_x_y_and_z_at_300_k_w_per_m_k": [0.76, 0.754, 0.732], "by_temperature_w_per_m_k": {"100 K": 0.407, "150 K": 0.544, "200 K": 0.637, "250 K": 0.703, "300 K": 0.749, "400 K": 0.806, "500 K": 0.838, "600 K": 0.857}}, "dielectric_response": {"method": "Perturbation theory in r²SCAN+rVV10 by our DFT code, on a shifted 2×2×2 mesh, with the ions' part from the harmonic modes at Γ. One soft mode can dominate that part in a cell.", "known_error": "These weren't themselves checked against measurements. In 356 oxide cells both constants were a median 2% above those of a method in VASP, whose static constant erred by about 25% against measured oxides. That one was 1.6 to 1.8 times too high for five of nine films with much La or Zr, and only 0.4 to 0.6 of the four highest measured constants, those of Nb₂O₅, SrTa₂O₆, LaLuO₃ and a bismuth borate.", "electronic_dielectric_constant": 3.88, "static_dielectric_constant": 13.3, "mean_born_charges_e": {"In": 3.41, "O": -2.0, "Si": 3.4, "Sn": 4.12}}, "run_times": ["r²SCAN+rVV10 relaxation, perturbation theory with a field and Allen–Feldman sums in our DFT code (96 atoms): 691 s on 16 vCPUs (AMD EPYC)."]}